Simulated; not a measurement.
{"formula": "BaAg5", "space_group": "P6/mmm", "property": "surface energy and work function", "of": {"face": "(1 0 -1 1)", "terminations": ["Ag, with Ag at 0.57 Å and BaAg2 at 1.70 Å beneath it as cut", "Ag, with BaAg2 at 1.13 Å beneath it as cut"]}, "method": {"name": "r²SCAN on a slab", "program": "dft", "known_error": "In our r²SCAN tests, work functions were 0.2 eV too low on average and up to 0.7 (37 faces of 16 crystals), and five elements' mean surface energies within 21% of measurement; compounds' are untested."}, "notes": ["The surface stress is rough: in our test on one face of a metal, it went from 0.8 to 1.9 N/m with the mesh and the thickness.", "The cut breaks 25.0 Ag–Ag (2.85 to 3.38 Å) and 20.0 Ba–Ag (3.38 to 3.72 Å) bonds per nm², for the two new faces together.", "The slab's two sides differ, so its energy and stress are their means, and any pair of numbers is in the order of the terminations.", "The slab is bare and stoichiometric. A learned potential (PET-OMat) chose its cut and starting positions, from which r²SCAN relaxed it, with its middle held. A reconstruction may have been missed, and no other thickness was tried."], "values": {"mean_surface_energy_J_per_m2": 0.78, "work_function_eV": [3.82, 3.29], "mean_tensile_surface_stress_averaged_over_directions_N_per_m": 0.7, "outer_atoms_move_out_from_slab_middle_A": [{"Ag": -0.19}, {"Ag": -0.17}]}, "structure": {"cell": {"a": 5.851, "c": 4.589}, "sites": [["Ba", "1a", 0, 0, 0], ["Ag", "2c", "1/3", "2/3", 0], ["Ag", "3g", 0.5, 0, 0.5]], "relaxed_in": "r²SCAN", "starting_structure": "a measured one from the Crystallography Open Database", "slab": {"atoms": 30, "thickness_A": 17.0, "surface_cell": {"a": 5.85, "b": 7.44, "gamma": 66.8}}}, "ground_state": {"method": "r²SCAN", "program": "dft", "energy_above_hull_meV_per_atom": 0, "magnetic_order": "none"}, "notes_on_the_results": {"notes": ["Another cut of this face gives 0.78 J/m²."]}, "run_times": {"this_property": ["The learned potential PET-OMat, first guess at the structure, which DFT may not use (6 atoms): 12 s on 4 vCPUs (AMD EPYC).", "The learned potential PET-OMat, screening and relaxations of candidate slabs, 3 runs (at most 112 atoms): from 42 s (1 face) to 2.6 min (12 faces) on 16 vCPUs (AMD EPYC), summing to 4.2 min.", "r²SCAN relaxation in a fixed cell, 5 runs (cell with vacuum): from 15 s (18 atoms, 49 k-points, 4 steps) to 1.8 min (36 atoms, 32 k-points, 4 steps) on 16 vCPUs (AMD EPYC), summing to 5.7 min.", "r²SCAN single point, 6 runs: from 26 s (12 atoms, 780 k-points) to 2.4 min (60 atoms, 40 k-points, cell with vacuum) on 16 vCPUs (AMD EPYC), summing to 8.3 min.", "r²SCAN single point, 4 runs: from 17 s (6 atoms, 1,500 k-points) to 62 s (6 atoms, 1,560 k-points) on 4 vCPUs (AMD EPYC), summing to 2.8 min.", "Together these used 5.1 vCPU-hours.", "These runs were for 5 cuts of its faces together."]}}